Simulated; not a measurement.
{"material": "amorphous SiO₂/largely crystalline HfO₂ with an oxide layer of 50% In and 50% Th", "family": "dipole layers between amorphous silica and largely crystalline hafnia", "design": {"dopant": "Th", "codopant": "In", "share": 50}, "added_cations_1e14_per_cm2": {"In": 3.63, "Th": 3.63}, "method": "Learned potentials made this structure. NEP89 quenched the two films, and PET-MAD relaxed them, and then, with every mass set to 25 u, melted the middle of the stack at 5000 K, held it at 3200 K for 4.5 ps, cooled it to 1400 K in 9 ps and then to 100 K, and relaxed it. r²SCAN at 500 eV (PAW, Γ point, dipole correction) then relaxed it for up to 12 steps, towards 0.12 eV/Å. Atoms tagged 0 stayed where the potentials put them, and those tagged 2 moved as one body. The undoped stacks' and crystalline oxides' values were calculated beforehand in the DFT code, with the same PAW files. A threshold shift is the vacuum step of a blank, which is the same stack with a layer of HfO₂, less this stack's.", "check_against_measurements": "This method missed its check: for six elements, differences between mean shifts were 0.32 V off, where 0.25 was allowed and predicting no change gives 0.44. That supports a large change's direction, and not its size. The other quantities are unchecked. No measured shift was compared for In. No measured shift was compared for Th.", "limits": "There is no silicon channel, gate metal or fixed charge, and the layer was put at the interface by hand. The potentials have no explicit long-range electrostatics. PET-MAD's energies favour large dipoles more than r²SCAN's do, so it probably exaggerates differences between layers. The slab's free faces can set its gap. The melt's height is fixed by an assumed volume for each oxide, which the added thickness mostly repeats.", "note": "This is one small glass. Its step scatters from glass to glass by 0.6 to 1.2 V, depending on the layer, so only the mean of many is a prediction. A state's shares are as the DFT code divides it among the atoms, and another division would give other shares.", "zero_of_the_shifts": "The blank only adds HfO₂ to HfO₂, which should shift nothing, yet its vacuum step lies 0.26 ± 0.05 V from that of the stack with no layer, for an unknown cause. So the zero of these shifts is unsure by about that much, and those from the blank were mostly more negative than the measured ones. This layer's mean shift is negative from the blank and positive from the stack with no layer, so the calculation doesn't show which way it moves a threshold.", "threshold_shift_of_all_cells_V": {"mean": -0.2, "standard_error": 0.065, "cells": 126, "mean_from_the_stack_with_no_layer": 0.063}, "r2SCAN": {"vacuum_step_hafnia_less_silica_eV": -2.148, "slab_gap_eV": 3.583, "highest_filled_state_shares": {"O": 0.96, "Si": 0.03, "Hf": 0.0, "In": 0.01, "Th": 0.0}, "lowest_empty_state_shares": {"O": 0.58, "Si": 0.05, "Hf": 0.05, "In": 0.29, "Th": 0.03}, "threshold_shift_V": 0.779, "largest_force_left_eV_per_angstrom": 0.086, "dopants": {"In": {"effective_coordination_number": 4.68, "oxygen_bond_angstrom": 2.114, "share_of_its_oxygens_on_Si": 0.63, "share_of_its_oxygens_on_Hf": 0.37}, "Th": {"effective_coordination_number": 5.86, "oxygen_bond_angstrom": 2.358, "share_of_its_oxygens_on_Si": 0.28, "share_of_its_oxygens_on_Hf": 0.61}}, "Si_O_Si_bridges": 41, "oxygens_on_one_Si": 14, "O_O_bonds": 0}, "structure_from_the_learned_potentials": {"cell_angstrom": [10.5, 10.5, 29.0], "elements": "O O Si O O O O Si Si O O Si O O O Si O O Si Si Si O O Si O O O Si O O Si Si O O O O O Si Si O O O Si Si O O Si O O Si O O O O O O O O O Si O Si Si O O O O Si Si O O Si Hf O O O Hf Hf O O O Hf O Hf O Hf Hf O O Hf Hf O O O O Hf O O O O Hf Hf O Hf Hf O O O O O O O O O Hf Hf Hf Hf O O O O O Hf O O Hf O O O O Hf O O O Hf Hf O O O Hf O O O In O Th O In O Th O O Th O O O O Th O In O O O In O", "tags": "1000101110101100011011011111001100111011010100010001010111100101000010001122121211112122222221222112121221121122111212221221111111121222112212211111111111111111111111", "positions_angstrom": [[9.752, 3.066, 10.022], [0.514, 7.755, 7.828], [7.578, 5.099, 5.867], [5.448, 2.96, 7.221], [7.661, 9.618, 10.15], [6.96, 9.418, 5.65], [6.591, 6.964, 12.044], [7.134, 1.641, 14.311], [2.65, 0.557, 9.24], [1.35, 4.02, 5.282], [9.862, 9.791, 13.215], [0.034, 3.964, 6.267], [1.332, 1.468, 9.423], [10.169, 0.643, 11.158], [3.249, 5.728, 5.513], [6.077, 6.374, 8.12], [7.47, 6.648, 5.293], [10.051, 5.768, 9.701], [10.241, 1.543, 9.746], [3.808, 7.034, 6.277], [4.138, 4.119, 11.15], [0.156, 4.431, 12.122], [5.039, 7.69, 5.448], [5.818, 8.072, 12.912], [8.168, 4.932, 11.204], [5.897, 1.139, 10.37], [7.55, 0.349, 15.213], [6.719, 5.619, 11.133], [6.71, 7.757, 7.554], [0.316, 5.029, 7.458], [6.381, 10.376, 9.499], [4.197, 9.147, 10.687], [4.504, 6.445, 7.651], [2.979, 3.756, 7.354], [3.652, 2.859, 12.061], [3.217, 10.456, 10.656], [6.968, 2.464, 16.7], [4.164, 3.02, 8.178], [9.724, 4.567, 10.796], [7.101, 8.835, 13.625], [4.05, 3.232, 5.03], [1.997, 6.249, 9.251], [5.555, 2.891, 5.615], [0.516, 0.383, 12.658], [9.461, 0.794, 8.461], [3.743, 1.508, 8.586], [9.966, 0.881, 6.931], [5.177, 9.249, 9.427], [0.534, 10.145, 6.619], [2.902, 4.169, 5.762], [2.411, 9.718, 8.358], [6.247, 6.139, 9.684], [6.595, 4.036, 5.102], [1.165, 7.147, 11.686], [0.008, 2.388, 6.655], [8.823, 8.61, 15.678], [6.256, 8.715, 16.183], [5.624, 4.546, 11.678], [3.555, 7.701, 10.765], [0.559, 6.25, 8.469], [9.084, 4.483, 5.701], [7.425, 9.251, 15.202], [1.488, 8.949, 7.272], [4.327, 3.832, 9.568], [8.576, 0.774, 6.121], [6.12, 1.372, 5.44], [6.996, 5.216, 7.402], [7.029, 0.372, 6.376], [2.36, 6.6, 10.796], [2.605, 8.134, 6.386], [6.599, 0.377, 8.0], [6.583, 7.89, 5.929], [4.305, 3.616, 19.826], [3.126, 8.959, 20.178], [6.432, 5.543, 23.962], [1.513, 0.295, 22.156], [6.547, 1.693, 18.588], [2.624, 9.042, 22.438], [5.656, 7.454, 18.644], [9.29, 3.793, 21.958], [0.122, 5.68, 20.184], [4.212, 7.095, 19.941], [5.536, 2.058, 14.326], [9.383, 3.955, 19.833], [3.99, 2.045, 23.926], [1.857, 8.731, 18.235], [0.038, 0.292, 23.543], [4.043, 0.296, 21.962], [9.239, 2.045, 23.917], [2.627, 2.045, 22.447], [7.874, 5.542, 22.434], [9.237, 5.548, 23.913], [6.434, 9.038, 23.962], [2.782, 2.134, 20.262], [1.181, 2.043, 23.97], [5.289, 0.289, 23.547], [4.041, 3.792, 21.963], [2.566, 0.065, 18.258], [8.058, 0.246, 18.241], [6.76, 3.79, 22.155], [9.466, 7.325, 19.78], [5.288, 7.29, 23.54], [0.506, 6.75, 14.768], [5.288, 3.791, 23.548], [7.876, 2.042, 22.44], [5.717, 5.558, 16.731], [5.406, 1.968, 20.316], [1.511, 3.793, 22.157], [8.085, 5.59, 20.287], [3.083, 4.133, 18.104], [9.288, 7.292, 21.951], [6.76, 0.291, 22.153], [0.136, 8.999, 19.431], [5.936, 3.725, 18.573], [8.704, 3.578, 16.157], [0.036, 3.793, 23.546], [6.732, 5.589, 18.543], [2.624, 5.544, 22.44], [1.18, 5.545, 23.964], [9.292, 0.296, 21.955], [0.429, 6.907, 17.882], [4.038, 7.29, 21.956], [6.433, 2.039, 23.966], [3.945, 0.472, 19.76], [8.29, 2.107, 20.144], [0.534, 3.717, 18.705], [9.371, 0.223, 19.732], [5.609, 10.326, 18.901], [8.295, 7.167, 18.096], [1.814, 9.942, 12.847], [4.354, 1.909, 17.968], [0.035, 7.292, 23.538], [8.155, 8.937, 20.278], [1.507, 7.293, 22.146], [3.99, 9.04, 23.913], [7.874, 9.041, 22.432], [1.595, 5.414, 18.784], [2.735, 2.576, 15.471], [6.758, 7.292, 22.145], [1.182, 9.039, 23.962], [9.663, 6.933, 16.219], [9.24, 9.043, 23.908], [3.989, 5.545, 23.918], [2.844, 5.496, 20.364], [8.279, 10.073, 11.954], [0.726, 1.817, 13.321], [4.156, 7.13, 16.022], [3.031, 5.262, 11.472], [7.005, 8.945, 18.209], [0.189, 3.374, 15.896], [4.749, 3.463, 16.196], [5.359, 5.453, 20.119], [2.344, 8.545, 16.349], [1.778, 2.119, 17.524], [8.432, 4.294, 18.121], [7.18, 1.094, 12.754], [8.57, 5.45, 15.666], [0.118, 1.162, 18.624], [1.428, 3.805, 13.957], [5.124, 9.321, 12.058], [0.96, 8.169, 13.418], [3.331, 5.189, 15.257], [4.75, 7.527, 13.936], [8.184, 2.841, 14.395], [5.146, 1.455, 12.218], [2.992, 7.002, 18.324]]}, "structure_after_r2SCAN": {"cell_angstrom": [10.5, 10.5, 29.0], "elements": "O O Si O O O O Si Si O O Si O O O Si O O Si Si Si O O Si O O O Si O O Si Si O O O O O Si Si O O O Si Si O O Si O O Si O O O O O O O O O Si O Si Si O O O O Si Si O O Si Hf O O O Hf Hf O O O Hf O Hf O Hf Hf O O Hf Hf O O O O Hf O O O O Hf Hf O Hf Hf O O O O O O O O O Hf Hf Hf Hf O O O O O Hf O O Hf O O O O Hf O O O Hf Hf O O O Hf O O O In O Th O In O Th O O Th O O O O Th O In O O O In O", "tags": "1000101110101100011011011111001100111011010100010001010111100101000010001122121211112122222221222112121221121122111212221221111111121222112212211111111111111111111111", "positions_angstrom": [[9.733, 3.097, 9.881], [0.514, 7.755, 7.828], [7.578, 5.099, 5.867], [5.448, 2.96, 7.221], [7.626, 9.548, 10.112], [6.96, 9.418, 5.65], [6.623, 6.924, 11.995], [6.973, 1.615, 14.116], [2.642, 0.563, 9.23], [1.35, 4.02, 5.282], [9.83, 9.885, 13.232], [0.034, 3.964, 6.267], [1.329, 1.472, 9.424], [10.126, 0.704, 11.14], [3.249, 5.728, 5.513], [6.077, 6.374, 8.12], [7.47, 6.648, 5.293], [9.922, 5.837, 9.606], [10.233, 1.566, 9.719], [3.808, 7.034, 6.277], [4.083, 4.086, 11.141], [0.074, 4.526, 11.932], [5.039, 7.69, 5.448], [5.81, 8.042, 12.796], [8.071, 4.837, 11.084], [5.844, 1.095, 10.293], [7.467, 0.393, 15.072], [6.652, 5.568, 11.102], [6.71, 7.757, 7.554], [0.316, 5.029, 7.458], [6.358, 10.324, 9.466], [4.17, 9.09, 10.602], [4.504, 6.445, 7.651], [2.979, 3.756, 7.354], [3.57, 2.795, 11.962], [3.212, 10.427, 10.64], [6.713, 2.504, 16.464], [4.164, 3.02, 8.178], [9.622, 4.588, 10.636], [7.074, 8.831, 13.499], [4.05, 3.232, 5.03], [1.912, 6.226, 9.363], [5.555, 2.891, 5.615], [0.457, 0.502, 12.676], [9.461, 0.794, 8.461], [3.743, 1.508, 8.586], [9.966, 0.881, 6.931], [5.145, 9.207, 9.347], [0.534, 10.145, 6.619], [2.902, 4.169, 5.762], [2.411, 9.718, 8.358], [6.167, 6.115, 9.676], [6.595, 4.036, 5.102], [1.288, 7.217, 11.914], [0.008, 2.388, 6.655], [8.705, 8.653, 15.572], [6.07, 8.771, 15.935], [5.542, 4.549, 11.71], [3.561, 7.639, 10.699], [0.559, 6.25, 8.469], [9.084, 4.483, 5.701], [7.322, 9.302, 15.056], [1.488, 8.949, 7.272], [4.312, 3.853, 9.556], [8.576, 0.774, 6.121], [6.12, 1.372, 5.44], [6.996, 5.216, 7.402], [7.029, 0.372, 6.376], [2.33, 6.596, 10.897], [2.605, 8.134, 6.386], [6.599, 0.377, 8.0], [6.583, 7.89, 5.929], [3.99, 3.642, 19.517], [2.752, 9.006, 19.876], [6.068, 5.574, 23.64], [1.149, 0.326, 21.834], [6.239, 1.714, 18.33], [2.26, 9.072, 22.116], [5.248, 7.478, 18.268], [8.926, 3.824, 21.635], [-0.219, 5.712, 19.877], [3.814, 7.159, 19.606], [5.357, 1.949, 14.154], [9.057, 3.986, 19.539], [3.626, 2.076, 23.604], [1.434, 8.773, 17.779], [-0.327, 0.322, 23.221], [3.679, 0.326, 21.64], [8.874, 2.075, 23.595], [2.263, 2.075, 22.124], [7.51, 5.573, 22.112], [8.873, 5.578, 23.591], [6.069, 9.068, 23.64], [2.438, 2.146, 19.921], [0.817, 2.074, 23.648], [4.924, 0.32, 23.225], [3.676, 3.822, 21.64], [2.275, 0.04, 17.853], [7.728, 0.261, 17.959], [6.395, 3.821, 21.833], [9.126, 7.335, 19.469], [4.923, 7.32, 23.218], [0.204, 6.578, 14.528], [4.924, 3.822, 23.226], [7.512, 2.072, 22.118], [5.437, 5.539, 16.452], [5.056, 1.978, 20.034], [1.146, 3.824, 21.834], [7.733, 5.613, 20.0], [2.774, 4.194, 17.814], [8.923, 7.322, 21.629], [6.396, 0.322, 21.83], [-0.206, 9.004, 19.076], [5.672, 3.742, 18.348], [8.436, 3.635, 15.888], [-0.329, 3.823, 23.223], [6.397, 5.616, 18.279], [2.26, 5.575, 22.118], [0.815, 5.576, 23.642], [8.927, 0.327, 21.633], [0.059, 6.893, 17.579], [3.674, 7.321, 21.634], [6.068, 2.07, 23.644], [3.595, 0.48, 19.435], [7.96, 2.131, 19.826], [0.251, 3.695, 18.525], [9.052, 0.242, 19.406], [5.275, 10.337, 18.627], [7.922, 7.158, 17.832], [1.78, 10.106, 12.901], [4.061, 1.955, 17.683], [-0.329, 7.323, 23.215], [7.814, 8.957, 19.968], [1.142, 7.324, 21.823], [3.626, 9.071, 23.59], [7.51, 9.072, 22.11], [1.248, 5.432, 18.466], [2.505, 2.668, 15.29], [6.394, 7.322, 21.823], [0.818, 9.07, 23.64], [9.351, 6.846, 15.909], [8.875, 9.074, 23.586], [3.624, 5.576, 23.596], [2.471, 5.584, 20.038], [8.29, 10.064, 11.886], [0.561, 1.973, 13.272], [3.989, 7.138, 15.793], [2.968, 5.216, 11.52], [6.675, 8.953, 17.976], [-0.056, 3.585, 15.755], [4.517, 3.443, 15.888], [4.976, 5.52, 19.803], [1.848, 8.534, 15.82], [1.471, 2.169, 17.242], [8.154, 4.374, 17.833], [7.05, 1.015, 12.606], [8.13, 5.464, 15.351], [-0.216, 1.118, 18.244], [1.242, 4.053, 13.778], [5.093, 9.288, 11.968], [1.0, 8.318, 13.652], [3.125, 5.283, 14.976], [4.696, 7.482, 13.766], [7.965, 2.864, 14.15], [4.958, 1.287, 12.082], [2.608, 7.102, 17.951]]}, "run_times": ["melt and quench of 2 cells with the learned potential PET-MAD, 64 runs (166 atoms): 2,127 to 7,478 s each on 4 vCPUs (AMD EPYC, Intel Xeon).", "r²SCAN relaxation, 128 runs (166 atoms): 109 to 1,569 s each on 16 vCPUs (AMD EPYC, Intel Xeon).", "HSE06 single point, 4 runs (166 atoms): 486 to 1,029 s each on 16 vCPUs (AMD EPYC, Intel Xeon)."]}